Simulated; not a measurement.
{"material": "amorphous In₈₂Si₁₈ oxide", "nominal_atomic_percent": {"In": 31.66, "O": 61.39, "Si": 6.95}, "how_its_cells_were_made": "The learned potential PET-MAD-S 1.6 cooled 6 melts of about 101 atoms (starting temperature 3100 to 3500 K) at 73 to 200 K/ps, with its pressure corrected to DFT's, to 45% of their starting temperature, and then to 300 K in a few ps. VASP, in r²SCAN+rVV10 without spin, then relaxed each glass's atoms and volume at 0 K. Springs kept the hot anions from pairing. So fast a quench leaves more disorder than a real glass has, and the composition may really crystallise or unmix.", "cell": "Number 5 of 6. One cell's values scatter about the glass's.", "atoms_in_the_cell": {"In": 32, "O": 62, "Si": 7}, "structure": {"method": "A learned potential's quench, last relaxed in r²SCAN+rVV10 by our DFT code.", "cubic_cell_side_angstrom": 10.966, "positions_angstrom": {"In": [[9.25, 8.76, 6.54], [5.81, 7.82, 4.12], [9.37, 7.81, 10.24], [6.95, 9.06, 0.99], [5.94, 0.74, 4.97], [0.92, 9.34, 4.62], [4.89, 1.1, 0.64], [3.97, 7.06, 7.38], [3.15, 3.6, 1.29], [8.03, 5.5, 1.44], [4.43, 9.07, 9.98], [9.17, 0.76, 5.58], [3.71, 9.88, 6.01], [1.56, 7.68, 10.57], [9.09, 8.67, 3.13], [9.98, 3.71, 6.57], [0.43, 4.96, 0.75], [3.48, 9.39, 2.41], [10.22, 3.68, 3.41], [1.62, 2.12, 6.74], [2.53, 4.5, 4.81], [6.5, 10.25, 8.02], [0.61, 6.2, 7.73], [9.45, 10.76, 9.44], [5.29, 4.11, 6.69], [0.73, 2.25, 9.81], [1.15, 9.86, 7.98], [3.53, 4.59, 9.42], [5.79, 4.02, 3.33], [4.14, 1.55, 8.58], [6.93, 6.6, 8.54], [1.63, 1.51, 3.08]], "O": [[6.03, 5.25, 1.47], [10.08, 10.55, 7.47], [5.13, 0.05, 9.64], [9.76, 5.11, 8.12], [5.7, 7.47, 10.96], [5.95, 2.05, 2.2], [4.61, 10.27, 4.13], [3.08, 1.52, 1.56], [8.02, 3.44, 2.7], [5.95, 2.56, 7.94], [3.33, 3.25, 7.68], [4.94, 0.34, 6.86], [0.01, 6.42, 10.1], [9.13, 4.87, 5.01], [1.85, 3.86, 10.5], [2.4, 7.91, 3.79], [5.13, 10.07, 1.15], [3.12, 9.01, 8.06], [10.11, 3.75, 10.52], [1.77, 10.65, 6.07], [9.87, 9.91, 4.77], [10.48, 1.45, 2.56], [2.05, 0.89, 8.67], [9.89, 5.26, 2.11], [8.49, 7.56, 1.24], [7.73, 0.85, 8.82], [9.69, 9.97, 1.58], [8.02, 3.45, 9.09], [6.78, 5.82, 4.03], [10.49, 0.88, 10.87], [7.1, 5.5, 6.64], [2.44, 6.42, 8.79], [1.4, 6.7, 1.54], [4.66, 7.41, 2.37], [3.73, 5.66, 0.37], [2.4, 2.39, 4.86], [1.78, 10.43, 3.07], [8.24, 1.14, 1.25], [5.71, 8.35, 8.43], [8.22, 5.72, 10.19], [7.95, 9.48, 10.17], [7.08, 9.05, 3.08], [3.81, 4.39, 3.07], [8.3, 7.46, 5.16], [8.64, 7.73, 8.23], [3.97, 5.51, 5.9], [0.4, 8.07, 6.75], [0.1, 9.14, 9.73], [1.03, 4.53, 6.53], [7.74, 1.06, 3.9], [10.88, 7.82, 3.48], [7.51, 10.38, 6.2], [1.13, 3.48, 2.2], [4.85, 8.15, 5.85], [4.38, 2.81, 10.44], [5.67, 2.86, 5.05], [2.88, 8.98, 0.33], [1.03, 5.53, 3.92], [10.88, 2.32, 7.93], [8.27, 2.37, 6.69], [5.14, 5.54, 8.44], [10.53, 2.33, 5.05]], "Si": [[1.22, 6.92, 3.15], [9.13, 4.52, 9.5], [7.9, 5.88, 5.26], [4.96, 6.45, 1.07], [9.81, 0.58, 1.39], [7.55, 1.89, 2.5], [7.51, 2.29, 8.12]]}}, "density": {"method": "The volume that VASP's r²SCAN+rVV10 gave after the learned potential's quench.", "known_error": "It was 4% from the measured density (root mean square) in 45 oxide glasses and dense films.", "g_per_cm3": 6.12}, "thermal_conductivity": {"method": "Calculated by the harmonic theory of Allen and Feldman, in r²SCAN+rVV10 without spin, by our plane-wave PAW DFT code. That relaxed the cell's atoms again at its volume, to 0.003 eV/Å, and found its force constants by perturbation theory, at 500 eV and Γ. They were interpolated to 4×4×4 wavevectors, with the long-ranged forces of the Born charges. A mode's diffusivity sums its couplings to the others by the heat flux, and we gave that sum's delta function a Gaussian's standard deviation of 1.1 meV, which is four spacings of the lower half of the modes. The modes have Bose–Einstein statistics, and the structure is frozen at every temperature. Anharmonicity, the long free paths of sound waves, any electrons' heat and a film's interfaces are left out.", "known_error": "It usually reads low, and it failed its check on films. For about 55 bulk oxide glasses at room temperature, it gave a median 0.8 of the measured value, and 0.65 to 1.1 for eight in ten. About a quarter of those were measured as diffusivities, which we multiplied by our own heat capacities. For 19 oxide and nitride films the median was 0.8 too, but that range was 0.5 to 1.6, and it predicted the changes between one laboratory's films no better than assuming none. In–Zn and In–Ga–Zn oxides read 0.45 to 0.75, and no oxide of Hf or Zr could be checked. Other temperatures are nearly unchecked, and the cold values can be much lower still, as Si₃N₄'s was at 100 K.", "at_300_k_w_per_m_k": 0.692, "along_x_y_and_z_at_300_k_w_per_m_k": [0.717, 0.693, 0.666], "by_temperature_w_per_m_k": {"100 K": 0.408, "150 K": 0.525, "200 K": 0.603, "250 K": 0.656, "300 K": 0.692, "400 K": 0.736, "500 K": 0.76, "600 K": 0.774}}, "dielectric_response": {"method": "Perturbation theory in r²SCAN+rVV10 by our DFT code, on a shifted 2×2×2 mesh, with the ions' part from the harmonic modes at Γ. One soft mode can dominate that part in a cell.", "known_error": "These weren't themselves checked against measurements. In 356 oxide cells both constants were a median 2% above those of a method in VASP, whose static constant erred by about 25% against measured oxides. That one was 1.6 to 1.8 times too high for five of nine films with much La or Zr, and only 0.4 to 0.6 of the four highest measured constants, those of Nb₂O₅, SrTa₂O₆, LaLuO₃ and a bismuth borate.", "electronic_dielectric_constant": 4.03, "static_dielectric_constant": 14.8, "mean_born_charges_e": {"In": 3.25, "O": -2.06, "Si": 3.34}}, "notes_on_the_results": {"remarks": ["1 of the 6 melts showed Bragg peaks at first, and ended amorphous only when cooled again, faster."]}, "run_times": ["r²SCAN+rVV10 relaxation, perturbation theory with a field and Allen–Feldman sums in our DFT code (101 atoms): 656 s on 16 vCPUs (AMD EPYC)."]}